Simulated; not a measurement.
{"formula": "Ba4Bi3", "space_group": "I-43d", "property": "surface energy and work function", "of": {"face": "(1 1 0)", "termination": "half a plane of Ba, with Bi at 0.94 Å beneath it as cut"}, "method": {"name": "r²SCAN+rVV10 on a slab", "program": "dft", "known_error": "In our r²SCAN tests, work functions were 0.2 eV too low on average and up to 0.7 (37 faces of 16 crystals), and five elements' mean surface energies within 21% of measurement; compounds' are untested."}, "notes": ["The surface stress is rough: in our test on one face of a metal, it went from 0.8 to 1.9 N/m with the mesh and the thickness.", "The cut leaves half of one plane on each side, and a face that ends in a whole plane can have very different values.", "The cut breaks 15.1 Ba–Bi (3.56 to 3.78 Å) and 5.0 Ba–Ba (4.05 Å) bonds per nm², for the two new faces together.", "The slab is bare and stoichiometric. A learned potential (PET-OMat) chose its cut and starting positions, from which r²SCAN+rVV10 relaxed it. A reconstruction may have been missed, and no other thickness was tried.", "The values leave out spin–orbit coupling.", "The remaining notes are on the crystal's structure and ground state.", "A real form can lie above another if it is made at high pressure or temperature. DFT can also misrank two forms, as r²SCAN puts rutile above anatase, and hcp Co above bcc."], "caution": "Some of these results are doubtful; see the notes after them.", "structure": {"cell": {"a": 10.593}, "sites": [["Ba", "16c", 0.0734, 0.0734, 0.0734], ["Bi", "12a", 0.375, 0, 0.25]], "relaxed_in": "r²SCAN+rVV10", "starting_structure": "a measured one from the Crystallography Open Database", "slab": {"atoms": 28, "thickness_A": 15.0, "surface_cell": {"a": 9.17, "b": 9.17, "gamma": 109.5}}}, "values": {"surface_energy_J_per_m2": 0.56, "work_function_eV": null, "tensile_surface_stress_averaged_over_directions_N_per_m": -0.6, "outer_atoms_move_out_from_slab_middle_A": {"Ba": -0.41}}, "ground_state": {"method": "r²SCAN+rVV10", "program": "dft", "energy_above_hull_meV_per_atom": 22, "magnetic_order": "none"}, "notes_on_the_results": {"notes": ["The crystal has next to no gap, but the slab has one of 0.35 eV, and its Fermi level is taken at the middle of that. So its levels are unreliable, and aren't given as values.", "Relaxing forms new Bi–Bi bonds of 3.11 Å.", "It moves Bi atoms by up to 2.1 Å, so the values are of a face that has rearranged, and may no longer end as it was cut.", "The remaining notes are on the crystal's structure and ground state.", "The crystal lies 22 meV per atom above another structure of this formula, one built by analogy with a form of Ba₄P₃, in space group Pbam.", "Spin–orbit coupling takes the ground state's density of states at the Fermi level from 1.05 to 0.56 per eV per atom. So large a change may come from a sharp peak, and is then unreliable."]}, "run_times": {"this_property": ["The learned potential PET-OMat, first guess at the structure, which DFT may not use (14 atoms): 11 s on 4 vCPUs (Intel Xeon).", "The learned potential PET-OMat, screening and relaxations of candidate slabs, 3 runs (at most 112 atoms): from 61 s (1 face) to 4.0 min (8 faces) on 16 vCPUs, summing to 6.1 min.", "r²SCAN+rVV10 relaxation in a fixed cell, 4 runs (cell with vacuum): from 75 s to 3.1 min (both of those: 28 atoms, 16 k-points, 5 steps) on 16 vCPUs (Intel Xeon), summing to 9.9 min.", "r²SCAN+rVV10 single point, 7 runs: from 82 s (28 atoms, 36 k-points, cell with vacuum) to 3.1 min (42 atoms, 24 k-points, cell with vacuum) on 16 vCPUs (Intel Xeon), summing to 15 min.", "r²SCAN+rVV10 single point with band energies, 2 runs (28 atoms, 36 k-points, cell with vacuum): 2.8 min (bands at 12 k-points) and 3.0 min (bands at 14 k-points) on 16 vCPUs (Intel Xeon).", "Together these used 9.7 vCPU-hours.", "These runs were for 4 cuts of its faces together."]}}